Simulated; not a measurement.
{"formula": "In2Te2Se", "space_group": "I4_1md", "property": "Seebeck coefficient against doping and temperature", "of": {"carriers": "electrons"}, "method": {"name": "Boltzmann equation at a constant relaxation time, on HSE06's bands with spin–orbit coupling, as our own script fitted them to its levels and r²SCAN's", "program": "The DFT code and BoltzTraP2 26.3.1", "known_error": "In our only tests with gaps over 1 eV in r²SCAN, on three oxides and TiCoSb, whose gaps reach 2.2 eV, it fell short of all 14 measured coefficients, typically by a third."}, "notes": ["BoltzTraP2 interpolated the bands from 134 k-points that symmetry leaves distinct, and misses further points near the edges by about 1 meV.", "Each mass is that of one parabolic band with as many electrons and the same conductivity or Seebeck coefficient.", "The values without an axis are for grains of all orientations side by side.", "While one sign of carrier conducts, the coefficient depends on how the relaxation time changes with energy, and not on its length. The second set of values has scattering in proportion to the density of states, which in doped crystals missed measurements by more, nearly always falling short, and sometimes had the wrong sign.", "The highest power factor is sought among the dopings of 10¹⁷ to 10²¹ per cm³ that give the coefficient the carriers' own sign, and leave the Fermi level within 0.5 eV of the gap.", "Doping only moves the Fermi level in the static crystal's bands, which is crude at 10²¹ per cm³. Phonon drag and polarons are left out, and whether the crystal can be so doped or so heated isn't calculated.", "The remaining notes are on the crystal's structure and ground state.", "The gap in r²SCAN+rVV10 is typically 20 to 30% too narrow, by our tests.", "With spin–orbit coupling a gap in r²SCAN+rVV10 is usually too narrow, so it needn't be nearer the real one than the gap without."], "caution": "Some of these results are doubtful; see the notes after them.", "values": {"net_doping_per_cm3": [1e+18, 1e+19, 1e+20, 1e+21], "seebeck_coefficient_microvolt_per_K": {"300 K": [-370, -216, -131, -41], "600 K": [-571, -380, -214, -78], "900 K": [-656, -459, -270, -107]}, "seebeck_coefficient_with_scattering_by_density_of_states_microvolt_per_K": {"300 K": [-259, -82, 6, 4], "600 K": [-402, -210, -53, -10], "900 K": [-498, -302, -122, -28]}, "seebeck_coefficient_by_axis_microvolt_per_K": {"a": {"300 K": [-371, -215, -131, -48], "600 K": [-574, -382, -217, -85], "900 K": [-660, -463, -275, -112]}, "c": {"300 K": [-368, -217, -131, -26], "600 K": [-566, -374, -206, -59], "900 K": [-644, -447, -258, -92]}}, "conductivity_over_relaxation_time_1e18_per_ohm_m_s": {"300 K": [0.095, 0.86, 6.2, 33], "600 K": [0.058, 0.56, 4.9, 30], "900 K": [0.041, 0.4, 3.8, 26]}, "conductivity_over_relaxation_time_by_axis_1e18_per_ohm_m_s": {"a": {"300 K": [0.1, 0.91, 6.5, 36], "600 K": [0.061, 0.6, 5.2, 33], "900 K": [0.044, 0.44, 4.1, 29]}, "c": {"300 K": [0.086, 0.77, 5.7, 27], "600 K": [0.051, 0.5, 4.3, 23], "900 K": [0.035, 0.34, 3.2, 20]}}, "undoped_seebeck_coefficient_microvolt_per_K": {"900 K": 15}, "undoped_seebeck_coefficient_with_scattering_by_density_of_states_microvolt_per_K": {"900 K": -172}, "undoped_seebeck_coefficient_by_axis_microvolt_per_K": {"a": {"900 K": 170}, "c": {"900 K": -699}}, "undoped_conductivity_over_relaxation_time_1e18_per_ohm_m_s": {"900 K": 0.0001}, "undoped_conductivity_over_relaxation_time_by_axis_1e18_per_ohm_m_s": {"a": {"900 K": 0.00013}, "c": {"900 K": 5.4e-05}}, "undoped_carriers_of_each_sign_per_cm3": {"900 K": 1200000000000000.0}, "fermi_level_above_the_conduction_band_bottom_eV": {"300 K": [-0.03, 0.04, 0.13, 0.28], "600 K": [-0.18, -0.05, 0.08, 0.27], "900 K": [-0.36, -0.18, 0.01, 0.24]}, "conductivity_mass_in_electron_masses": {"300 K": [0.3, 0.33, 0.45, 0.86], "600 K": [0.49, 0.5, 0.58, 0.95], "900 K": [0.69, 0.7, 0.75, 1.1]}, "seebeck_mass_in_electron_masses": {"300 K": [0.38, 0.51, 1.1, 1.4], "600 K": [0.91, 0.96, 1.2, 1.4], "900 K": [1.2, 1.2, 1.2, 1.3]}, "highest_power_factor_over_relaxation_time_1e10_W_per_m_K2_s": {"300 K": 11, "600 K": 26, "900 K": 37}, "doping_at_that_power_factor_per_cm3": {"300 K": 2e+20, "600 K": 3e+20, "900 K": 4e+20}, "seebeck_coefficient_at_that_power_factor_microvolt_per_K": {"300 K": -110, "600 K": -149, "900 K": -169}, "gap_of_these_bands_eV": 1.75}, "structure": {"cell": {"a": 7.917, "c": 12.769}, "sites": [["In", "8b", 0, 0.2413, 0], ["Te", "8b", 0, 0.2371, 0.2191], ["Se", "4a", 0, 0, 0.6315]], "relaxed_in": "r²SCAN+rVV10", "starting_structure": "a calculated one from the Alexandria database"}, "ground_state": {"method": "r²SCAN+rVV10", "program": "dft", "energy_above_hull_meV_per_atom": 83, "magnetic_order": "none"}, "notes_on_the_results": {"notes": ["The bands are r²SCAN's, corrected by a fit to HSE06's own levels at 35 k-points. Near the edges the fit misses a point that is left out of it by about 4 meV, on average.", "The bands have a gap of 1.75 eV, against a gap of 1.41 eV in r²SCAN with spin–orbit coupling.", "Within 0.3 eV of their bottom, the conduction bands have minima at Γ (one valley) and at the zone-boundary point k = (0.5, 0, 0.5) (4 valleys, 0.10 eV higher). Here k is in the reciprocal axes of the conventional cell. Valleys with a barrier of under 15 meV between them count as one.", "The undoped values hang on the gap, and the coefficient above all on the assumption that electrons and holes have the same relaxation time. At 900 K the two sets disagree even in its sign, so the bands alone don't settle it. At 900 K they hold only for a perfect crystal, since a real one's defects can outnumber so few carriers. At 900 K the coefficient can be tens of μV/K off, since the sums count no state over 18 kT from the Fermi level. At 300 and 600 K the gap is too wide for the sums to give them."]}, "run_times": {"this_property": ["r²SCAN single point, 2 runs (10 atoms): 15 s (3×3×3 k-mesh) and 34 s (5×5×5 k-mesh) on 4 vCPUs (AMD EPYC).", "r²SCAN single point with band energies, 2 runs (10 atoms, 3×3×3 k-mesh): 19 s (bands at 3 k-points) and 30 s (bands at 21 k-points) on 4 vCPUs (AMD EPYC).", "r²SCAN+SOC single point with band energies, 4 runs (10 atoms, 3×3×3 k-mesh): from 16 s (bands at 5 k-points) to 75 s (bands at 79 k-points) on 16 vCPUs, summing to 2.5 min.", "r²SCAN+SOC single point with band energies (10 atoms, 3×3×3 k-mesh, bands at 3 k-points): 48 s on 4 vCPUs (Intel Xeon).", "Gaussian-process model of a hybrid's correction to the bands, 3 runs: 2 s each on 4 vCPUs (AMD EPYC), summing to 6 s.", "HSE06+SOC single point with band energies, 3 runs (10 atoms, 16 k-points, light settings): from 3.7 min (bands at 9 k-points) to 6.3 min (bands at 12 k-points) on 32 vCPUs (Intel Xeon), summing to 14 min.", "BoltzTraP2, band interpolation and Boltzmann transport (10 atoms, 16 bands, 134 irreducible k-points): 8 s on 4 vCPUs (AMD EPYC).", "BoltzTraP2, band interpolation and search for valleys (10 atoms, 16 bands, 134 irreducible k-points): 7 s on 4 vCPUs (AMD EPYC).", "Together these used 8.6 vCPU-hours."]}}